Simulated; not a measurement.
{"formula": "Sb2Se3", "space_group": "Pnma", "property": "point defect", "of": {"defect": "Na on Sb's site", "site": ["Sb", "4c", 0.0302, 0.25, 0.1709]}, "method": {"name": "HSE06 supercell at one k-point, with the atoms relaxed from where r²SCAN+rVV10 left them after a search in PBEsol, and corrected for its size, with r²SCAN+rVV10's changes of energy in a larger supercell of 120 atoms", "program": "VASP 6.6.1, with our DFT code for the band gap and the permittivities, and pydefect 0.10.1 for the correction", "known_error": "This sort of defect wasn't checked systematically, but donors' levels deeper than 0.1 eV were 0.3 eV from measured ones on average, and anion vacancies' 0.5 eV; those tests had no larger supercell and no relaxation in the hybrid. This method failed a later check on impurities of many sorts, though it would have passed without the cases in Ge. It missed 11 of 52 measured levels, and we allowed at most a fifth. With each missed one put at a band edge, it was off by 17% of the gap on average, and a guess of mid-gap by 24%. That leaves out 54 more, which it hadn't settled or hadn't been run for. Of the 33 in hosts other than Ge it missed 2, and was off by 9%, against that guess's 24%."}, "notes": ["This Na has no valence electron left to give once the defect's charge is −2, so at 0 the further holes are on the host's atoms. Only the nearest neighbours are listed, so longer bonds may be left out. An element's sites are numbered in the order in which the structure lists them.", "The remaining notes are on the crystal's structure and ground state.", "Without spin–orbit coupling, a narrow gap in r²SCAN+rVV10 of a compound of Sb, Te, Hg or Tl can be too wide as well as too narrow."], "values": {"host_band_gap_eV": 1.45, "stable_charges": [0, -2], "further_charges_may_be_stable": true, "transition_levels": [{"charges": "0/-2", "above_valence_band_eV": 0.48, "below_conduction_band_eV": 0.97}]}, "structure": {"cell": {"a": 12.011, "b": 3.989, "c": 11.603}, "sites": [["Sb", "4c", 0.0302, 0.25, 0.1709], ["Sb", "4c", 0.3552, 0.25, 0.9615], ["Se", "4c", 0.0531, 0.25, 0.6287], ["Se", "4c", 0.2104, 0.25, 0.306], ["Se", "4c", 0.3721, 0.25, 0.5542]], "relaxed_in": "r²SCAN+rVV10", "starting_structure": "a measured one from the Crystallography Open Database"}, "ground_state": {"method": "r²SCAN+rVV10", "program": "our DFT code", "energy_above_hull_meV_per_atom": 0, "magnetic_order": "none"}, "notes_on_the_results": {"notes": ["Charges from 0 to −2 were calculated, in a supercell of 60 atoms whose images lie 11.6 Å apart. There, at one mean-value k-point, away from Γ, VASP relaxed 37 defect structures with PBEsol, and then, with r²SCAN+rVV10, the best at each charge that the defect held. A relaxation stops, often at its first step in the second functional, once it is predicted to gain under 4 meV more in the first or 8 meV in the second, and that gain is counted. One that runs out of steps may have up to 50 meV left. The size correction (after Kumagai and Oba) uses a static permittivity of 13 to 111 by axis. Each of two sites of Sb had its own search through the charges. The numbers here are for the site Sb1, on which the defect costs least in r²SCAN+rVV10, to within 0.05 eV, at a charge of 0.", "VASP then relaxed the perfect cell and three of the defect's structures in HSE06, on the same lattice but without dispersion forces. The perfect cell's atoms moved by up to 0.05 Å, which gained 0.25 eV, and the defect's structures were given the same moves beforehand. The valence-band top is the perfect cell's highest level, moved by r²SCAN's step from its k-point to the true top. The gap of 1.45 eV is HSE06's by our DFT code on r²SCAN's structure, plus the 0.04 eV by which relaxing widened it at the cell's k-point. These values leave out spin–orbit coupling, which narrows the ground state's gap by 0.08 eV.", "With r²SCAN+rVV10, VASP also relaxed the states that are stable or nearly so in a larger supercell, of 120 atoms whose images lie 16.7 Å apart, and corrected them likewise. That changed their energies by −0.04 eV at 0, −0.04 eV at −1 and 0.00 eV at −2. HSE06 wasn't run in that cell, and its energies at those charges are given the same changes.", "As the Fermi level rises through the gap, the defect's charge goes from 0 to −2. (0/−2) lies 0.48 eV above the valence-band top and 0.97 eV below the conduction-band bottom. It takes more than one electron at once (negative U), and there the charge −1 lies 0.31 eV higher. No positive state was found to be stable in the gap.", "Counting from the valence-band top, the study from r²SCAN+rVV10's energies, in HSE06's gap of 1.41 eV on r²SCAN's structure, has (0/−2) at 0.35 eV.", "At a charge of −2, it has 6 Se at 2.89 to 3.27 Å, where Sb had 5 Se at 2.63 to 3.23 Å. At a charge of 0, it has 7 Se at 2.90 to 3.36 Å, where Sb had 4 Se at 2.63 to 3.23 Å, and lies 0.6 Å off the site, and one Se atom has moved 0.8 Å off its site, and two Se have formed a bond of 2.38 Å.", "The defect's own relaxation in HSE06 gained 0.05 eV at 0, 0.03 eV at −1 and 0.02 eV at −2.", "The following capture's numbers are only for information, and aren't settled, since one of its two states isn't counted as stable. At a charge of −1 the defect can capture a hole from the valence-band top, which frees 0.79 eV. The atoms then move, by 13.4 amu^½ Å in mass-weighted distance, and give 0.82 eV to phonons, which is more than that, so it gives off no light. Of that relaxation, 0.06 eV is the correction for the cell's size, mostly for the ions' polarisation beyond it. The motion and its forces are only those within the cell. By the forces that set off that motion, the phonons' mean energy is 3 meV, and so the Huang–Rhys factor is 257. The two states' parabolas cross 0.00 eV up, which is the classical barrier to capture without light. Any error in HSE06's gap passes into these energies. This capture is at the level (0/−1), 0.79 eV above the valence-band top and 0.66 eV below the conduction-band bottom. That isn't among the levels above, since the state at a charge of −1 misses being stable by 0.31 eV where it comes nearest. In that state, with one unpaired electron and 62% of the atoms' spin on eight Se, it has 6 Se at 2.92 to 3.21 Å, where Sb had 5 Se at 2.63 to 3.23 Å, and lies 0.3 Å off the site.", "No run was made at a positive charge, since the search stops where PBEsol shows no level of the defect's own for more holes, so such a state isn't ruled out.", "The levels on the other site are only for information, and are from r²SCAN+rVV10's energies in the first supercell, counted from HSE06's valence-band top. On Sb2 it costs 0.18 eV more in mid-gap, and has (0/−2) at 0.30 eV.", "The functionals r²SCAN+rVV10, HSE06 and DD-RSH-CAM agree that this defect can turn negative (an acceptor level), and that it is stable at a charge of 0 and −2. A level counts here however deep it is, and needn't dope the crystal. Further charges may be stable in each. The one level that can be compared is (0/−2): r²SCAN+rVV10, HSE06 and DD-RSH-CAM put it 25%, 33% and 34% of the way up their gaps, and differ by 9% of the gap. These results aren't independent: each hybrid starts from r²SCAN+rVV10's structures and spins and tries no other charge, and r²SCAN+rVV10 takes HSE06's band edges.", "Across a series of dopants on Sb's site in this crystal, r²SCAN+rVV10, HSE06 and DD-RSH-CAM mostly agree on the trend of the levels that all three give as values. Among 8 dopants, 13 pairs of those levels have the same charges and lie at least 5% of the gap apart in some functional, and all three put 12 of these pairs in the same order. That leaves out any level that one of them doesn't settle, on which they may agree less. On whether a dopant can turn positive, negative, both or neither anywhere in the gap, they agree for 10 of the 10 whose stable charges all three give."]}, "run_times": {"this_property": ["Our DFT code, r²SCAN single point (20 atoms, 20 k-points): 16 s on 4 vCPUs (AMD EPYC).", "Our DFT code, r²SCAN single point (20 atoms, 84 k-points): 13 s on 16 vCPUs (AMD EPYC).", "Our DFT code, r²SCAN single point with band energies, 3 runs (20 atoms, 20 k-points): from 10 s (bands at 41 k-points) to 18 s (bands at 59 k-points) on 16 vCPUs (AMD EPYC), summing to 44 s.", "Our DFT code, r²SCAN single point with band energies (20 atoms, 32 k-points, bands at 4 k-points): 24 s on 4 vCPUs (AMD EPYC).", "Our DFT code, HSE06 single point with band energies (20 atoms, 32 k-points, bands at 4 k-points): 4.3 min on 32 vCPUs (AMD EPYC).", "Our DFT code, r²SCAN DFPT Γ-point phonons, permittivity and Born charges with their ground state (20 atoms, 40 k-points, 240-point k-mesh for the density and further k-points of its own for the field's response): 8.1 min on 16 vCPUs (AMD EPYC).", "Our DFT code, r²SCAN DFPT Γ-point phonons with their ground state (20 atoms, 162 k-points): 3.9 min on 16 vCPUs (AMD EPYC).", "pydefect, finite-size charge corrections, 25 runs: 2 to 5 s each on 4 vCPUs (AMD EPYC), summing to 73 s.", "Its runs, timed or not, include those on the perfect crystal, and the semilocal search for the defect's structures."]}}